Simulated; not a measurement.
{"material": "amorphous SiO₂/largely crystalline HfO₂ with an oxide layer of Pr", "family": "dipole layers between amorphous silica and largely crystalline hafnia", "design": {"dopant": "Pr", "codopant": null, "share": 50}, "added_cations_1e14_per_cm2": {"Pr": 7.26}, "method": "Learned potentials made this structure. NEP89 quenched the two films, and PET-MAD relaxed them, and then, with every mass set to 25 u, melted the middle of the stack at 5000 K, held it at 3200 K for 4.5 ps, cooled it to 1400 K in 9 ps and then to 100 K, and relaxed it. r²SCAN in our DFT code at 500 eV (PAW, Γ point, dipole correction) then relaxed it for up to 12 steps, towards 0.12 eV/Å. Atoms tagged 0 stayed where the potentials put them, and those tagged 2 moved as one body. The undoped stacks' and crystalline oxides' values were calculated beforehand in our DFT code, with the same PAW files. A threshold shift is the vacuum step of a blank, which is the same stack with a layer of HfO₂, less this stack's. The learned potential is poor for open 4f shells, so it melted La in place of Pr, and only the DFT relaxation tells the two apart. There Pr is trivalent, with its 4f electrons held in the core, so their levels are left out of the gap.", "check_against_measurements": "This method missed its check: for six elements, differences between mean shifts were 0.32 V off, where 0.25 was allowed and predicting no change gives 0.44. That supports a large change's direction, and not its size. The other quantities are unchecked. No measured shift was compared for Pr.", "limits": "There is no silicon channel, gate metal or fixed charge, and the layer was put at the interface by hand. The potentials have no explicit long-range electrostatics. PET-MAD's energies favour large dipoles more than r²SCAN's do, so it probably exaggerates differences between layers. The slab's free faces can set its gap. The melt's height is fixed by an assumed volume for each oxide, which the added thickness mostly repeats.", "note": "This is one small glass. Its step scatters from glass to glass by 0.6 to 1.2 V, depending on the layer, so only the mean of many is a prediction. A state's shares are as our DFT code divides it among the atoms, and another division would give other shares.", "caution": "Some of these results are doubtful; see the notes after them.", "zero_of_the_shifts": "The blank only adds HfO₂ to HfO₂, which should shift nothing, yet its vacuum step lies 0.26 ± 0.05 V from that of the stack with no layer, for an unknown cause. So the zero of these shifts is unsure by about that much, and those from the blank were mostly more negative than the measured ones.", "threshold_shift_of_all_cells_V": {"mean": -0.682, "standard_error": 0.071, "cells": 128, "mean_from_the_stack_with_no_layer": -0.417}, "r2SCAN": {"vacuum_step_hafnia_less_silica_eV": -0.047, "slab_gap_eV": 3.972, "highest_filled_state_shares": {"O": 0.96, "Si": 0.0, "Hf": 0.04, "Pr": 0.0}, "lowest_empty_state_shares": {"O": 0.7, "Si": 0.18, "Hf": 0.01, "Pr": 0.1}, "threshold_shift_V": -1.81, "largest_force_left_eV_per_angstrom": 0.037, "dopants": {"Pr": {"effective_coordination_number": 5.25, "oxygen_bond_angstrom": 2.411, "share_of_its_oxygens_on_Si": 0.42, "share_of_its_oxygens_on_Hf": 0.67}}, "Si_O_Si_bridges": 41, "oxygens_on_one_Si": 14, "O_O_bonds": 0}, "structure_from_the_learned_potentials": {"cell_angstrom": [10.5, 10.5, 30.0], "elements": "O O Si O Si O O O O O Si Si O O O O O O O Si O O Si O O O O O Si O O O O Si O Si O Si O O Si O O O Si O O O Si O Si Si Si Si Si O O O O O O O O O Si Si Si Si O Si O Si Hf O O O Hf Hf O O O O O O Hf Hf O O O O O O O O O O O O O O O Hf Hf O O Hf Hf O O Hf Hf O O O Hf O O Hf Hf Hf O Hf O O O O O Hf O O Hf Hf O Hf O O O O Hf Hf O O Hf Hf O Pr O O Pr Pr O Pr Pr Pr Pr O O O O Pr O O O O", "tags": "00010011011110000011101100110101000001010110010010111111110011111000000011221221212122212111122122222211211112222122112211212112221121111212111211111111111111111111", "positions_angstrom": [[3.497, 2.172, 6.491], [4.709, 10.22, 8.818], [0.591, 2.062, 8.853], [7.459, 2.571, 9.595], [2.102, 1.363, 6.501], [1.678, 7.81, 5.393], [0.935, 2.157, 10.462], [3.156, 3.502, 11.711], [9.574, 1.588, 8.509], [8.511, 0.465, 10.766], [6.076, 3.38, 9.395], [10.138, 5.437, 11.944], [5.619, 3.755, 10.887], [1.025, 2.388, 5.836], [9.637, 4.157, 6.584], [4.038, 8.484, 6.045], [7.383, 0.137, 8.46], [5.687, 0.768, 6.651], [4.746, 8.224, 10.64], [4.387, 4.541, 11.557], [0.368, 6.317, 13.09], [10.448, 8.305, 9.126], [4.369, 9.844, 10.468], [9.496, 6.339, 10.762], [1.365, 6.654, 7.774], [8.922, 6.267, 8.205], [8.159, 8.357, 10.022], [2.249, 7.57, 10.062], [2.509, 8.99, 6.151], [2.998, 1.956, 17.975], [2.26, 10.498, 5.626], [2.886, 10.03, 11.012], [4.19, 7.248, 8.422], [8.236, 1.189, 9.328], [9.948, 6.637, 5.858], [6.011, 10.142, 7.792], [7.526, 5.428, 6.164], [3.833, 7.139, 9.946], [5.747, 3.474, 6.566], [7.354, 2.359, 13.766], [4.978, 2.168, 7.106], [9.061, 4.405, 12.616], [0.839, 4.65, 11.13], [4.911, 2.234, 8.749], [9.001, 5.64, 6.713], [3.007, 6.702, 13.916], [5.216, 6.1, 6.526], [1.629, 1.094, 8.05], [1.543, 3.261, 11.557], [0.963, 3.523, 8.213], [4.613, 6.65, 13.859], [9.232, 7.253, 9.466], [8.791, 8.277, 17.168], [10.284, 10.12, 15.396], [6.008, 9.433, 12.874], [3.916, 5.671, 10.53], [4.978, 5.262, 12.9], [9.0, 9.202, 15.832], [6.573, 4.87, 8.619], [2.074, 9.091, 7.704], [5.971, 3.219, 15.799], [5.445, 10.352, 11.615], [7.831, 8.742, 18.402], [0.987, 9.496, 14.533], [8.598, 9.337, 11.265], [6.244, 4.941, 7.012], [4.938, 7.596, 7.054], [1.471, 7.997, 8.699], [6.199, 8.6, 7.326], [1.042, 6.544, 6.175], [1.518, 5.007, 5.891], [0.704, 3.779, 6.611], [9.777, 4.375, 20.43], [1.569, 7.924, 20.013], [6.429, 6.53, 22.792], [9.929, 4.007, 22.602], [3.07, 4.455, 20.538], [8.178, 5.414, 23.084], [8.174, 9.294, 24.537], [10.098, 3.52, 18.393], [6.428, 4.005, 22.6], [9.655, 0.99, 18.766], [2.928, 6.529, 22.793], [7.298, 4.866, 18.564], [4.678, 5.415, 23.084], [1.177, 0.167, 23.069], [8.181, 6.855, 24.604], [5.425, 6.273, 15.199], [9.927, 1.286, 22.784], [8.808, 3.76, 16.005], [8.084, 5.393, 21.001], [4.286, 2.804, 20.669], [4.422, 0.025, 20.959], [4.676, 9.295, 24.541], [4.678, 6.854, 24.607], [8.013, 10.285, 20.754], [6.425, 9.258, 22.588], [4.676, 4.041, 24.553], [9.928, 6.532, 22.782], [4.676, 1.599, 24.598], [9.928, 9.261, 22.586], [6.429, 8.004, 24.174], [7.753, 1.164, 19.295], [1.115, 5.135, 21.058], [2.928, 9.255, 22.587], [1.202, 6.925, 18.258], [6.274, 3.938, 20.165], [2.966, 10.066, 18.897], [6.032, 10.269, 14.232], [1.177, 5.415, 23.082], [9.928, 8.002, 24.169], [1.179, 4.041, 24.554], [1.177, 1.598, 24.6], [10.07, 9.278, 11.868], [2.928, 8.004, 24.174], [2.927, 1.282, 22.782], [3.31, 4.223, 16.5], [4.771, 2.799, 17.346], [9.928, 2.748, 24.182], [6.428, 2.748, 24.18], [0.674, 5.494, 16.794], [9.75, 1.971, 16.899], [8.177, 4.041, 24.556], [7.544, 9.102, 12.46], [2.926, 4.005, 22.598], [4.857, 5.378, 21.009], [8.141, 2.821, 20.338], [4.676, 0.166, 23.068], [1.173, 6.854, 24.604], [6.427, 1.282, 22.786], [3.3, 8.86, 20.459], [1.728, 3.672, 17.804], [8.177, 1.599, 24.602], [3.024, 1.342, 20.066], [9.939, 5.966, 19.143], [4.901, 0.929, 16.406], [1.764, 2.987, 19.836], [1.176, 9.294, 24.54], [6.642, 1.287, 15.386], [8.178, 0.168, 23.068], [4.826, 7.838, 19.702], [1.486, 0.231, 20.945], [8.948, 5.123, 17.508], [2.928, 2.748, 24.178], [7.796, 1.232, 17.038], [10.272, 9.582, 19.982], [10.3, 8.318, 17.824], [1.022, 2.862, 13.027], [1.586, 8.498, 12.522], [2.858, 10.182, 16.679], [6.041, 2.177, 18.884], [6.896, 7.902, 20.52], [9.326, 1.951, 12.766], [1.518, 4.812, 14.734], [4.534, 6.274, 17.471], [0.943, 2.87, 16.153], [5.198, 8.029, 13.198], [9.52, 0.98, 14.849], [2.479, 5.411, 18.784], [7.236, 4.572, 14.403], [8.371, 6.811, 16.594], [0.534, 0.267, 16.706], [2.747, 7.748, 17.205], [4.782, 4.362, 18.704]]}, "structure_after_r2SCAN": {"cell_angstrom": [10.5, 10.5, 30.0], "elements": "O O Si O Si O O O O O Si Si O O O O O O O Si O O Si O O O O O Si O O O O Si O Si O Si O O Si O O O Si O O O Si O Si Si Si Si Si O O O O O O O O O Si Si Si Si O Si O Si Hf O O O Hf Hf O O O O O O Hf Hf O O O O O O O O O O O O O O O Hf Hf O O Hf Hf O O Hf Hf O O O Hf O O Hf Hf Hf O Hf O O O O O Hf O O Hf Hf O Hf O O O O Hf Hf O O Hf Hf O Pr O O Pr Pr O Pr Pr Pr Pr O O O O Pr O O O O", "tags": "00010011011110000011101100110101000001010110010010111111110011111000000011221221212122212111122122222211211112222122112211212112221121111212111211111111111111111111", "positions_angstrom": [[3.497, 2.172, 6.491], [4.709, 10.22, 8.818], [0.591, 2.062, 8.853], [7.458, 2.574, 9.6], [2.102, 1.363, 6.501], [1.678, 7.81, 5.393], [0.936, 2.195, 10.458], [3.131, 3.611, 11.741], [9.574, 1.588, 8.509], [8.52, 0.5, 10.774], [6.07, 3.382, 9.401], [10.152, 5.544, 11.861], [5.593, 3.769, 10.88], [1.025, 2.388, 5.836], [9.637, 4.157, 6.584], [4.038, 8.484, 6.045], [7.383, 0.137, 8.46], [5.687, 0.768, 6.651], [4.759, 8.244, 10.629], [4.389, 4.611, 11.537], [0.429, 6.452, 12.937], [10.448, 8.305, 9.126], [4.396, 9.87, 10.461], [9.4, 6.39, 10.723], [1.365, 6.654, 7.774], [8.922, 6.267, 8.205], [8.136, 8.432, 9.943], [2.253, 7.611, 10.065], [2.509, 8.99, 6.151], [2.978, 2.308, 17.771], [2.26, 10.498, 5.626], [2.927, 10.068, 11.021], [4.19, 7.248, 8.422], [8.236, 1.189, 9.328], [9.948, 6.637, 5.858], [6.011, 10.142, 7.792], [7.526, 5.428, 6.164], [3.83, 7.17, 9.944], [5.747, 3.474, 6.566], [7.286, 2.618, 13.593], [4.978, 2.168, 7.106], [9.064, 4.565, 12.571], [0.802, 4.711, 11.012], [4.911, 2.234, 8.749], [9.001, 5.64, 6.713], [3.016, 6.851, 13.767], [5.216, 6.1, 6.526], [1.629, 1.094, 8.05], [1.522, 3.355, 11.524], [0.963, 3.523, 8.213], [4.618, 6.818, 13.766], [9.198, 7.303, 9.432], [8.748, 8.576, 16.95], [10.292, 10.404, 15.237], [6.063, 9.557, 12.819], [3.908, 5.68, 10.455], [5.01, 5.428, 12.81], [8.988, 9.495, 15.613], [6.573, 4.87, 8.619], [2.074, 9.091, 7.704], [5.973, 3.525, 15.622], [5.519, 10.429, 11.52], [7.727, 8.996, 18.141], [1.034, 9.762, 14.429], [8.614, 9.353, 11.227], [6.244, 4.941, 7.012], [4.938, 7.596, 7.054], [1.471, 7.997, 8.699], [6.199, 8.6, 7.326], [1.042, 6.544, 6.175], [1.518, 5.007, 5.891], [0.704, 3.779, 6.611], [9.819, 4.74, 20.222], [1.565, 8.302, 19.746], [6.462, 6.894, 22.551], [9.962, 4.37, 22.361], [3.112, 4.827, 20.304], [8.212, 5.778, 22.843], [8.208, 9.657, 24.297], [10.098, 3.854, 18.209], [6.462, 4.369, 22.359], [9.63, 1.343, 18.581], [2.962, 6.893, 22.552], [7.202, 5.288, 18.324], [4.712, 5.779, 22.843], [1.21, 0.531, 22.829], [8.215, 7.218, 24.363], [5.444, 6.485, 15.101], [9.961, 1.65, 22.543], [8.809, 4.072, 15.845], [8.12, 5.774, 20.764], [4.335, 3.166, 20.484], [4.459, 0.366, 20.724], [4.709, 9.658, 24.3], [4.712, 7.218, 24.366], [8.025, 10.594, 20.507], [6.459, 9.621, 22.347], [4.71, 4.404, 24.312], [9.962, 6.896, 22.541], [4.71, 1.962, 24.357], [9.962, 9.624, 22.345], [6.463, 8.368, 23.933], [7.726, 1.516, 19.092], [1.148, 5.517, 20.818], [2.962, 9.619, 22.346], [1.197, 7.297, 18.001], [6.265, 4.29, 19.946], [3.014, 10.44, 18.685], [6.16, 10.46, 14.116], [1.211, 5.778, 22.842], [9.962, 8.366, 23.928], [1.212, 4.405, 24.314], [1.211, 1.962, 24.36], [10.092, 9.26, 11.767], [2.962, 8.367, 23.934], [2.961, 1.645, 22.541], [3.289, 4.564, 16.281], [4.728, 3.157, 17.126], [9.962, 3.112, 23.941], [6.461, 3.111, 23.939], [0.658, 5.812, 16.587], [9.743, 2.292, 16.723], [8.21, 4.404, 24.315], [7.555, 9.071, 12.401], [2.96, 4.369, 22.358], [4.897, 5.76, 20.771], [8.12, 3.19, 20.098], [4.71, 0.529, 22.827], [1.207, 7.217, 24.363], [6.461, 1.646, 22.545], [3.293, 9.22, 20.223], [1.711, 4.029, 17.634], [8.211, 1.962, 24.361], [3.073, 1.702, 19.854], [9.94, 6.304, 18.912], [4.815, 1.276, 16.124], [1.798, 3.356, 19.643], [1.21, 9.657, 24.299], [6.599, 1.576, 15.219], [8.211, 0.532, 22.828], [4.791, 8.167, 19.429], [1.521, 0.579, 20.707], [8.918, 5.46, 17.331], [2.961, 3.111, 23.937], [7.785, 1.543, 16.841], [10.273, 9.944, 19.778], [10.234, 8.662, 17.652], [0.958, 3.025, 12.984], [1.617, 8.609, 12.51], [2.81, 10.542, 16.466], [6.02, 2.523, 18.639], [6.871, 8.25, 20.292], [9.244, 2.175, 12.609], [1.539, 4.992, 14.594], [4.522, 6.645, 17.342], [0.954, 3.144, 16.004], [5.153, 8.235, 13.162], [9.557, 1.254, 14.649], [2.474, 5.804, 18.555], [7.251, 4.848, 14.284], [8.399, 7.104, 16.336], [0.497, 0.564, 16.555], [2.73, 8.137, 16.952], [4.687, 4.673, 18.523]]}, "notes_on_the_results": {"known_limit": "Where our DFT code holds a lanthanide's 4f shell in the core, it uses pslibrary's PAW files with an added f projector. That projector was set by agreement with VASP, so a repeat in VASP isn't wholly independent. "}, "run_times": ["melt and quench of 2 cells with the learned potential PET-MAD, 64 runs (164 atoms): 1,977 to 4,476 s each on 4 vCPUs (AMD EPYC, Intel Xeon).", "r²SCAN relaxation in our DFT code, 128 runs (164 atoms): 141 to 1,120 s each on 16 vCPUs (AMD EPYC, Intel Xeon).", "HSE06 single point in our DFT code, 4 runs (164 atoms): 504 to 854 s each on 16 vCPUs (AMD EPYC, Intel Xeon)."]}